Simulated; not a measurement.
{"formula": "Hf2Mo", "space_group": "I4/mmm", "property": "Bader charges", "method": {"name": "r²SCAN, with Bader's analysis of the density", "program": "our DFT code", "known_error": "In our tests on over 100 crystals, our DFT code's and VASP's mean charges of an element differed by 0.01 e in the median, and by about 0.3 e at most, in perchlorates, where our DFT code's match a calculation with all the electrons."}, "notes": ["A Bader charge is not an oxidation state: in a salt it's usually smaller, and in an alloy it also counts how the atoms share the space.", "Our own script averages the atoms' charges, and gives any maximum of the density on a bond between two like atoms of a non-metal or metalloid to those atoms.", "The values leave out spin–orbit coupling."], "caution": "Some of these results are doubtful; see the notes after them.", "values": {"mean_charges_e": null}, "structure": {"cell": {"a": 3.373, "c": 10.489}, "sites": [["Hf", "4e", 0, 0, 0.3534], ["Mo", "2a", 0, 0, 0]], "relaxed_in": "r²SCAN", "starting_structure": "a calculated one from the Alexandria database"}, "ground_state": {"method": "r²SCAN", "program": "our DFT code", "energy_above_hull_meV_per_atom": 87, "magnetic_order": "ferrimagnetic", "kind_of_order_is_decided_in_this_method": false}, "notes_on_the_results": {"notes": ["A run for this analysis departs from the ground state's: a moment differs by 0.22 μB. So one of the two isn't converged, or they are in different states. For that reason its figures, which follow, don't count as the crystal's values.", "Bader charges, in e, as each element's mean: Hf +0.73 and Mo −1.47.", "The atoms' regions have mean volumes, in Å³, of: Hf 18.1 and Mo 23.6.", "The remaining notes are on the crystal's structure and ground state.", "The magnetic order is undecided, since the lowest states are too close to rank with confidence. DFT often gives a metal weak moments that the real one lacks, so this one's may not be real."]}, "run_times": {"this_property": ["Our DFT code, r²SCAN single point with Bader charges, 2 runs (3 atoms, 4,000 k-points, spin-polarised): 85 s each on 4 vCPUs (AMD EPYC)."]}}